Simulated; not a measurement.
{"formula": "C6H18Cl2N18O4Zn", "space_group": "P3", "property": "band gap", "method": {"name": "HSE06, without phonons or spin–orbit coupling, but for the values that name the coupling", "program": "dft", "known_error": "In our tests on crystals of molecules or rare-gas atoms, HSE06's gap was 2 to 4.6 eV narrower than our G₀W₀'s and 3.8 narrower than one measured band gap, though 0.3 above one edge of absorption."}, "structure": {"cell": {"a": 9.204, "c": 6.124}, "sites": [["Zn", "1a", 0, 0, 0], ["C", "3d", 0.0643, 0.4025, 0.6109], ["C", "3d", 0.3198, 0.0245, 0.9329], ["O", "1b", "1/3", "2/3", 0.8927], ["O", "3d", 0.1883, 0.6736, 0.2083], ["N", "3d", 0.0401, 0.2121, 0.8372], ["N", "3d", 0.096, 0.2801, 0.6304], ["N", "3d", 0.2311, 0.125, 0.2192], ["N", "3d", 0.352, 0.0861, 0.1378], ["N", "3d", 0.4288, 0.0131, 0.795], ["N", "3d", 0.4745, 0.402, 0.8386], ["H", "3d", 0.0278, 0.6443, 0.836], ["H", "3d", 0.0926, 0.4843, 0.4718], ["H", "3d", 0.204, 0.0823, 0.376], ["H", "3d", 0.2802, 0.2521, 0.22], ["H", "3d", 0.4735, 0.165, 0.183], ["H", "3d", 0.488, 0.3374, 0.7118], ["Cl", "1b", "1/3", "2/3", 0.129], ["Cl", "1c", "2/3", "1/3", 0.4294]], "relaxed_in": "r²SCAN+rVV10", "starting_structure": "a measured one from the Crystallography Open Database"}, "values": {"band_gap_eV": 5.86, "gap_type": "indirect, but nearly direct", "valence_top_at": "M", "conduction_bottom_at": "Γ", "least_direct_gap_eV": 5.88, "least_direct_gap_at": "Γ", "band_gap_with_spin_orbit_eV": 5.86}, "ground_state": {"method": "r²SCAN+rVV10", "program": "dft", "energy_above_hull_meV_per_atom": 434, "band_gap_eV": 4.79, "magnetic_order": "none"}, "notes_on_the_results": {"notes": ["Spin–orbit coupling doesn't change the gap in r²SCAN on this structure, and so is taken not to change HSE06's.", "The remaining notes are on the crystal's structure and ground state.", "Its volume ends 6% smaller than in the measured structure from which it began. The calculation leaves out thermal and zero-point expansion."]}, "run_times": {"this_property": ["HSE06 single point with band energies (49 atoms, 12 k-points, bands at 2 k-points): 51 s on 16 vCPUs (Intel Xeon).", "r²SCAN single point (49 atoms, 24 k-points): 28 s on 4 vCPUs (Intel Xeon).", "r²SCAN single point (49 atoms, 96 k-points): 9 s on 16 vCPUs (AMD EPYC).", "r²SCAN single point with band energies, 2 runs (49 atoms, 24 k-points): 11 s (bands at 33 k-points) and 13 s (bands at 30 k-points) on 16 vCPUs (AMD EPYC).", "r²SCAN+SOC single point with band energies (49 atoms, 24 k-points, with a search for the band edges over many further k-points): 48 s on 16 vCPUs (AMD EPYC).", "Together these used 37 vCPU-minutes.", "Of these, the runs added for a study of the band edges with spin–orbit coupling (methods run: r²SCAN, r²SCAN+SOC) used 23 vCPU-minutes.", "A calculation may also rest on runs that weren't added for it."]}}